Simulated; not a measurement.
{"formula": "EuAu2GaAl", "space_group": "P4/nmm", "property": "electric field gradients and quadrupole couplings", "method": {"name": "r²SCAN", "program": "dft", "known_error": "These runs use the DFT code's usual PAW data, as the ground state did."}, "notes": ["The gradients are for atoms at rest. Vzz is the tensor's principal value of largest size. A coupling is the size of eQVzz/h, for the isotope's tabulated quadrupole moment Q (Stone, IAEA, INDC(NDS)-0833, 2021). A site's number counts its element's sites in the structure's order.", "Spin–orbit coupling is left out, which can move the gradients at and beside Eu and Au. In our tests it moved some heavy elements' by next to nothing, and Bi's in Bi₂Se₃ by over half.", "We haven't compared a gradient at Eu with measurement, so the known error doesn't cover it.", "The gradients are those of the magnetic state, whose order, uneven filling of the orbitals or slight distortion can give a site a gradient or an asymmetry that the structure's symmetry forbids. Where it makes a site's atoms differ, the largest is given. An NQR line leaves out the hyperfine field of that order, which would split it.", "The remaining notes are on the crystal's structure and ground state.", "r²SCAN puts Eu's filled 4f levels too high, which narrows the gap of a compound of divalent Eu or closes it, and its volume can be 5% too small.", "r²SCAN can choose the wrong magnetic order in a metal."], "caution": "Some of these results are doubtful; see the notes after them.", "structure": {"origin_choice": 2, "cell": {"a": 4.396, "c": 10.668}, "sites": [["Eu", "2c", 0.25, 0.25, 0.2462], ["Au", "2a", 0.75, 0.25, 0], ["Au", "2c", 0.25, 0.25, 0.6283], ["Ga", "2c", 0.25, 0.25, 0.8672], ["Al", "2b", 0.75, 0.25, 0.5]], "relaxed_in": "r²SCAN", "starting_structure": "a calculated one from the Open Quantum Materials Database"}, "values": {"sites": {"Eu": {"Vzz_1e21_V_per_m2": 4.59, "asymmetry": 0.01, "isotope": "151Eu", "quadrupole_coupling_size_MHz": 100, "highest_NQR_line_MHz": 30.0}, "Au1": {"Vzz_1e21_V_per_m2": -1.42, "asymmetry": 0.07, "Vzz_axis": "along c", "isotope": "197Au", "quadrupole_coupling_size_MHz": 18.7, "highest_NQR_line_MHz": 9.37}, "Au2": {"Vzz_1e21_V_per_m2": 3.74, "asymmetry": 0.18, "Vzz_axis": "along c (towards a neighbouring Ga)", "isotope": "197Au", "quadrupole_coupling_size_MHz": 49.5, "highest_NQR_line_MHz": 24.9}, "Ga": {"Vzz_1e21_V_per_m2": -0.64, "asymmetry": 0.09, "isotope": "69Ga", "quadrupole_coupling_size_MHz": 2.66, "highest_NQR_line_MHz": 1.33}, "Al": {"Vzz_1e21_V_per_m2": -0.61, "asymmetry": 0.01, "isotope": "27Al", "quadrupole_coupling_size_MHz": 2.16, "highest_NQR_line_MHz": 0.647}}}, "ground_state": {"method": "r²SCAN", "program": "dft", "energy_above_hull_meV_per_atom": 0, "magnetic_order": "antiferromagnetic"}, "notes_on_the_results": {"notes": ["At Au1, a coarser mesh of k-points changes the gradient by 7%.", "By Löwdin's projections in the DFT code, Au1's d orbitals hold 9.59 electrons, and dxy + dx²−y² − (dxz + dyz)/2 − dz² is +0.02, with z along the axis of Vzz; Au2's d orbitals hold 9.54 electrons, and dxy + dx²−y² − (dxz + dyz)/2 − dz² is 0.00, with z along the axis of Vzz. These counts move charge from anions to cations, so they compare only between sites with like neighbours, and to about 0.03 electron. A positive imbalance makes Vzz more positive, but uneven p orbitals, which aren't counted, often outweigh it.", "The gradient at Au1 and Au2 is less sure than the known error says. Those of linear gold(I) were 11 to 38% too small, and those of square-planar gold(III) up to 1.9 mm/s off, most of all where the measured one is near zero.", "At Eu, Ga and Al, a coarser mesh of k-points may change the gradient by up to a quarter, or by 0.04 × 10²¹ V/m² where it is small.", "The remaining notes are on the crystal's structure and ground state.", "Spin–orbit coupling takes the ground state's density of states at the Fermi level from 0.63 to 0.89 per eV per atom. So large a change may come from a sharp peak, and is then unreliable."]}, "run_times": {"this_property": ["r²SCAN single point with electric field gradients (20 atoms, 486 k-points, spin-polarised): 5.7 min on 16 vCPUs (Intel Xeon).", "r²SCAN single point with electric field gradients on a coarser k-mesh as a check (20 atoms, 216 k-points, spin-polarised): 9.2 min on 4 vCPUs (Intel Xeon).", "r²SCAN single point (20 atoms, 216 k-points, spin-polarised): 63 s on 16 vCPUs (Intel Xeon).", "Together these used 2.4 vCPU-hours."]}}